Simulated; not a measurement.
{"formula": "HTeSe2", "space_group": "C2/m", "property": "plasma frequency and Fermi velocity", "method": {"name": "r²SCAN+rVV10", "program": "The DFT code and BoltzTraP2 26.3.1", "known_error": "In our tests on 28 metals, its plasma frequencies missed the measured ones by 13% in the median and were mostly too high, most of all in the magnets Fe and FeSn, at 1.7 and 2.6 times the measured."}, "notes": ["BoltzTraP2 interpolated the bands from 6354 irreducible k-points. The sums over the Fermi surface are at 300 K, without spin–orbit coupling. The plasma frequency is Drude's, unscreened. All electrons are taken to have one mean free path λ, which isn't calculated. Correlations that make electrons heavier are left out."], "caution": "Some of these results are doubtful; see the notes after them.", "structure": {"cell": {"a": 12.696, "b": 5.86, "c": 5.808, "beta": 115.77}, "sites": [["H", "4i", 0.1247, 0, 0.1336], ["Te", "4i", 0.3925, 0, 0.6478], ["Se", "4i", 0.1198, 0, 0.3827], ["Se", "4i", 0.3815, 0, 0.1428]], "relaxed_in": "r²SCAN+rVV10", "starting_structure": "a calculated one from the Alexandria database"}, "values": {"plasma_frequency_eV": 6.18, "rms_fermi_velocity_1e5_m_per_s": 13.4, "resistivity_times_mean_free_path_1e-16_ohm_m2": 17.6, "lowest_plasma_frequency_eV": 0.7, "highest_plasma_frequency_eV": 7.99, "resistivity_times_mean_free_path_along_best_axis_1e-16_ohm_m2": 11.8, "resistivity_times_mean_free_path_along_worst_axis_1e-16_ohm_m2": null}, "ground_state": {"method": "r²SCAN+rVV10", "program": "dft", "energy_above_hull_meV_per_atom": 50, "magnetic_order": "none"}, "notes_on_the_results": {"notes": ["The plasma frequency is 7.99 eV along c, 7.08 along b and 0.70 normal to the bc plane, with a root mean square of 6.18. On their own k-mesh, these sums have 0.20 states per eV and atom at the Fermi level.", "The resistivity times λ is 11.8 × 10⁻¹⁶ Ω m² along b, 11.8 along c and 1200 normal to the bc plane, with a harmonic mean of 17.6. A product of over 999 isn't given as a value, since it is only rough, and the k-mesh's noise can make it far too low."]}, "run_times": {"this_property": ["r²SCAN+rVV10 single point with band energies, 11 runs (8 atoms, 245 k-points): from 11 s (bands at 320 k-points) to 51 s (bands at 2,118 k-points) on 16 vCPUs, summing to 5.3 min.", "BoltzTraP2, band interpolation and Boltzmann transport, 4 runs (8 atoms, 4 bands): from 8 s (114 irreducible k-points) to 26 s (2,130 irreducible k-points) on 4 vCPUs (AMD EPYC), summing to 54 s.", "BoltzTraP2, band interpolation and Boltzmann transport (8 atoms, 4 bands, 6,354 irreducible k-points): 97 s on 32 vCPUs (Intel Xeon).", "Together these used 2.3 vCPU-hours."]}}